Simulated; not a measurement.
{"formula": "MgCdO2", "space_group": "R3m", "property": "point defect", "of": {"defect": "interstitial Cd"}, "method": {"name": "DD-RSH-CAM supercell at one k-point, with the atoms held where r²SCAN left them after a search in PBEsol, and corrected for its size", "program": "VASP 6.6.1, with our DFT code for the band gap and the permittivities, and pydefect 0.10.1 for the correction"}, "notes": ["Charges from +2 to 0 were calculated, in a supercell of 64 atoms whose images lie 9.6 Å apart. There, at one mean-value k-point, away from Γ, VASP relaxed seven defect structures with PBEsol, and then, with r²SCAN, the best at each charge that the defect held. A relaxation stops, often at its first step in the second functional, once it is predicted to gain under 4 meV more in the first or 8 meV in the second, and that gain is counted. One that runs out of steps may have up to 50 meV left. The size correction (after Kumagai and Oba) uses a static permittivity of 7.1 to 8.0 by axis.", "Only its likeliest places were calculated, so a lower one may have been missed.", "The remaining notes are on the crystal's structure and ground state.", "The gap of an oxide of Zn, Cd, In or tetravalent Sn in r²SCAN is often half the real one."], "caution": "Some of these results are doubtful; see the notes after them.", "structure": {"cell": {"a": 3.37, "c": 17.02}, "sites": [["Mg", "3a", 0, 0, 0], ["Cd", "3a", 0, 0, 0.4965], ["O", "3a", 0, 0, 0.3676], ["O", "3a", 0, 0, 0.8858]], "relaxed_in": "r²SCAN", "starting_structure": "a calculated one from the Alexandria database"}, "values": {"stable_charges": null, "transition_levels": null}, "ground_state": {"method": "r²SCAN", "program": "our DFT code", "energy_above_hull_meV_per_atom": 153, "magnetic_order": "none"}, "notes_on_the_results": {"notes": ["VASP then ran DD-RSH-CAM on three of the defect's structures and on the perfect cell, with the atoms held. Those are the states that were stable in r²SCAN or might become so, and the hybrid hasn't tested any other charge. The valence-band top is the perfect cell's highest level, moved by r²SCAN's step from its k-point to the true top, and the gap of 3.5 eV is DD-RSH-CAM's by our DFT code. DD-RSH-CAM's share of exact exchange falls from 100% at short range to 25% at long range, which is the inverse of the crystal's electronic permittivity, and is half way between at 0.4 Å.", "Its levels in DD-RSH-CAM aren't settled, since at a charge of 0 a carrier has a wide orbital, which in so small a cell gains up to 0.5 eV too much by exchange with itself.", "Counting from the valence-band top, the study from r²SCAN's energies, in HSE06's gap of 2.2 eV, has (+2/+1) at 2.03 eV; (+1/0) not settled. That puts (+2/+1) 0.14 eV below HSE06's conduction-band bottom.", "These further numbers aren't settled. By DD-RSH-CAM's own states, at +2, +1 and 0, (+2/+1) lies 0.76 eV below the conduction-band bottom, and (+1/0) lies 0.37 eV below the conduction-band bottom. The energy of so spread an electron depends on the cell. At its one k-point, the perfect crystal's lowest empty level lies 0.74 eV above the conduction-band bottom, and the electron gains up to 0.46 eV by exchange with itself.", "The remaining notes are on the crystal's structure and ground state.", "Another structure of this formula, one from OQMD in space group R-3m, lies 95 meV per atom below the crystal."], "on_the_method": {"known_error": "This sort of defect wasn't checked systematically, but donors' levels deeper than 0.1 eV were 0.4 eV from measured ones on average, and anion vacancies' 0.2 eV."}}, "run_times": {"this_property": ["Our DFT code, r²SCAN DFPT permittivity and Born charges with their ground state (4 atoms, 500 k-points, further k-points of its own for the field's response): 63 s on 4 vCPUs (Intel Xeon).", "Our DFT code, RPA@r²SCAN dielectric matrix at one q-point with its ground state (4 atoms, 16 k-points, 501 empty bands, 150 eV screening cutoff): 8 s on 4 vCPUs (Intel Xeon).", "Our DFT code, DD-RSH-CAM single point (4 atoms, 256 k-points): 17 s on 16 vCPUs (Intel Xeon).", "Our DFT code, r²SCAN single point (4 atoms, 196 k-points): 5 s on 4 vCPUs (Intel Xeon).", "Our DFT code, HSE06 single point (4 atoms, 256 k-points): 11 s on 16 vCPUs (Intel Xeon).", "Our DFT code, r²SCAN single point with band energies (4 atoms, 432 k-points, bands at 4 k-points): 5 s on 4 vCPUs (Intel Xeon).", "Our DFT code, r²SCAN DFPT Γ-point phonons, permittivity and Born charges with their ground state (4 atoms, 500 k-points, further k-points of its own for the field's response): 18 s on 16 vCPUs (Intel Xeon).", "pydefect, finite-size charge corrections, 9 runs: 2 to 4 s each on 4 vCPUs, summing to 24 s.", "Its runs, timed or not, include those on the perfect crystal, and the semilocal search for the defect's structures."]}}